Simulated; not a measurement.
{"formula": "Rb2CaV3F12", "space_group": "R-3m", "property": "band gap", "method": {"name": "HSE06, without phonons or spin–orbit coupling", "program": "dft", "known_error": "In our tests HSE06 and r²SCAN disagreed on which magnets are half-metals, as on Co₂MnSi and Co₂FeSi, and we have no test of one spin's gap against measurement."}, "notes": ["HSE06 exaggerates a metal's splitting of the spins, and can make a half-metal of one that really has no such gap, or no moments.", "The calculation keeps the crystal's symmetry, so it could miss a gap that needs orbitals or charges to order, or atoms to pair.", "The remaining notes are on the crystal's structure and ground state.", "r²SCAN+U can choose the wrong magnetic order, or give one to a crystal that really has none."], "caution": "The crystal's structure or ground state is in some doubt; see the notes after the results.", "structure": {"cell": {"a": 7.49, "c": 18.012}, "sites": [["Rb", "6c", 0, 0, 0.3788], ["Ca", "3a", 0, 0, 0], ["V", "9d", 0.5, 0, 0.5], ["F", "18h", 0.1308, 0.8692, 0.1719], ["F", "18h", 0.1548, 0.8452, 0.9417]], "relaxed_in": "r²SCAN+U (U = 1 eV on V)", "starting_structure": "a calculated one from the Alexandria database"}, "values": {"band_gap_eV": 0.0, "gap_of_one_spin_eV": 8.81, "sizes_of_the_largest_moments_within_atomic_spheres_μB": {"V": 1.78}}, "ground_state": {"method": "r²SCAN+U", "program": "dft", "energy_above_hull_meV_per_atom": 26, "band_gap_eV": 0.0, "magnetic_order": "ferromagnetic", "kind_of_order_is_decided_in_this_method": false}, "notes_on_the_results": {"notes": ["The bands touch, cross or nearly do, so any gap is under 0.05 eV.", "The band edges aren't followed once the gap has closed, so how far the bands overlap or have crossed is unknown.", "It is a half-metal in HSE06: the minority spin has a gap of 8.81 eV, with the Fermi level about 6.4 eV above the gap's lower edge.", "In r²SCAN+U it is a half-metal too.", "The remaining notes are on the crystal's structure and ground state.", "The magnetic order is undecided, since the lowest states are too close to rank with confidence.", "The ground state's Fermi level lies about 0.3 eV above a gap of about 0.5 eV, with 1 electron between them for every 18 atoms, and about 0.3 eV below a gap of about 2.1 eV, with 2 holes between them for every 18 atoms.", "The crystal comes out as a metal with its U, which suits insulators: a U favours moments, and an order of charges or orbitals that would open a gap can be missed."]}, "run_times": {"this_property": ["HSE06 single point with band energies (18 atoms, 4×4×4 k-mesh, bands at 1 k-point, spin-polarised): 49 s on 16 vCPUs (Intel Xeon).", "HSE06 single point with band energies (18 atoms, 4×4×4 k-mesh, bands at 1 k-point, spin-polarised): 32 s on 32 vCPUs (AMD EPYC).", "PBEsol+U single point, 2 runs (18 atoms, 2×2×2 k-mesh, spin-polarised): 5 to 8 s each on 4 vCPUs (Intel Xeon).", "PBEsol+U search for the lowest filling of the orbitals (18 atoms, 2×2×2 k-mesh, spin-polarised, light settings): 2.1 min on 4 vCPUs (Intel Xeon).", "Together these used 39 vCPU-minutes."]}}